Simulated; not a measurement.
{"material": "amorphous Ge₃₇Te₅₅Se₈", "family": "selector and phase-change alloys", "design": {"base": "Te", "second": "Ge", "second_percent": 37, "third": "Se", "third_percent": 8, "fourth": null, "fourth_percent": 0}, "nominal_atomic_percent": {"Ge": 37.0, "Se": 8.0, "Te": 55.0}, "method": "One cell of this glass, which learned potentials quenched from the melt and DFT then relaxed. One cell's values scatter about the glass's. The melts were cooled under a load, which was chosen to bring six trial glasses near their measured densities. So fast a quench leaves more disorder than a real glass has, and the composition may really crystallise or unmix. The cells were relaxed in r²SCAN+rVV10 at one k-point, without spin, first by VASP and then more tightly by our DFT code, which moved this cell's atoms by up to 1.22 Å. The density, the neighbours, the spectrum and HSE06's levels are our DFT code's, of the cells as it left them. The moduli, the formation energy and any dielectric constant are VASP's, of the cells as VASP had left them. A cell counts as relaxed if no force is over 0.15 eV/Å. A learned potential proposes how the ions follow a strain or a field, and directions in which it slides are pinned. That can leave one cell's modulus a fifth too high. The moduli are Voigt's averages, an upper bound. Neighbours are counted within 0.4 Å of the sum of their covalent radii but not across four-membered rings, and their means are over the atoms. The mean bond length averages each kind of bond's median. The formation energy is from the elements' crystals and molecules, whose runs had their own cutoff and k-meshes, with no correction. The electrons' responses are plain r²SCAN's. The spectrum is our DFT code's, of independent electrons on a 2×2×2 mesh, with the empty bands raised by HSE06's shift. Tauc's line is fitted where α is 100,000 to 400,000 per cm. The index is at 1550 nm, from that spectrum alone. The index leaves out the defects' absorption, below the Tauc gap or under 0.25 eV in r²SCAN. A nearly gapless cell's index can be a fifth from the others'. In plain r²SCAN this cell's gap is 0.54 eV at Γ, but 0.41 eV on the spectrum's mesh, so a gap at Γ overstates its band gap.", "check_against_measurements": {"summary": "Against measurements on chalcogenide films and glasses, this method's mean error, and its root-mean-square error in a change, were: density 3% low and 4% (32 cases, and 1 with no value); Young's modulus 14% low and 20% (32 cases); index 7% high and 11% (18 cases); dielectric constant κ 4% high and 24% (8 cases, and 2 with no value); Tauc gap 22% low and 29% (27 cases). Over amorphous materials of all sorts, they were 1% high and 2% for 50 bond lengths, and 1% high and 13% for 53 coordination numbers. Between like materials the Tauc gap did no better than predicting no change. There were too few cases to judge dielectric constant κ. No formation energy or thermal conductivity was compared. The check didn't have our DFT code's relaxation, spectra and levels, so the errors with those are untested.", "properties": {"density": {"bar": "met", "least_change_taken_as_resolved": "10%"}, "Young's modulus": {"bar": "missed, with an error in a change of 20%, against a bar of 13% and 44% for predicting no change", "least_change_taken_as_resolved": "22%"}, "refractive index": {"bar": "missed, with an error in a change of 11%, against a bar of 3.5% and 22% for predicting no change", "least_change_taken_as_resolved": "13%"}, "mean bond length": {"bar": "missed, with an error in a change of 2.7% among films, against a bar of 2% and 22% for predicting no change", "least_change_taken_as_resolved": "4%"}, "mean coordination number": {"bar": "missed, with an error in a change of 13% (15% among films), against a bar of 10% and 69% for predicting no change", "least_change_taken_as_resolved": "17%"}}, "failed": {"Tauc gap, between like materials": "an error in a change of 29%, against a bar of 9% and 24% for predicting no change"}}, "atoms_in_the_cell": {"Ge": 37, "Se": 8, "Te": 55}, "density_g_per_cm3": 5.317, "youngs_modulus_gpa": null, "mean_coordination": 2.72, "mean_bond_length_angstrom": 2.631, "formation_energy_ev_per_atom": 0.025, "refractive_index": 4.233, "tauc_gap_ev": 0.575, "bulk_modulus_gpa": null, "shear_modulus_gpa": null, "hse06_gap_between_levels_at_gamma_ev": 0.836, "failures": ["It gave no response to a field. As VASP had left it, its electrons didn't converge along every axis, and its response is left out."], "structure_from_the_learned_potential": {"cubic_cell_side_angstrom": 14.687, "positions_angstrom": {"Ge": [[10.874, 9.177, 14.609], [13.564, 9.056, 8.306], [3.645, 4.664, 7.517], [2.072, 7.612, 3.35], [8.207, 5.62, 6.135], [7.886, 9.073, 11.881], [9.873, 13.135, 7.615], [3.056, 10.678, 1.774], [2.803, 14.488, 14.451], [5.713, 9.431, 8.659], [10.53, 4.218, 3.497], [8.995, 1.29, 4.829], [12.82, 4.077, 12.224], [5.436, 3.892, 12.918], [5.831, 4.666, 5.873], [4.121, 2.448, 2.15], [9.887, 2.853, 11.685], [9.733, 7.667, 3.171], [12.077, 2.485, 8.39], [0.38, 10.491, 10.89], [2.098, 0.423, 3.464], [1.382, 8.736, 7.874], [5.72, 7.584, 12.279], [14.021, 5.232, 0.512], [5.226, 1.025, 6.194], [4.382, 6.255, 0.829], [2.989, 10.477, 6.835], [8.841, 14.178, 10.948], [7.036, 12.057, 5.301], [6.835, 5.158, 9.349], [12.175, 7.368, 3.107], [2.91, 12.932, 6.341], [6.297, 0.012, 12.989], [1.09, 1.874, 8.044], [0.024, 5.296, 8.51], [6.055, 9.768, 0.084], [10.71, 12.856, 4.51]], "Se": [[10.153, 11.174, 6.16], [8.761, 6.108, 8.433], [10.055, 4.088, 5.842], [12.76, 5.102, 3.437], [6.112, 3.269, 8.076], [5.174, 9.558, 6.312], [6.603, 7.419, 0.062], [14.044, 3.436, 6.973]], "Te": [[4.701, 6.752, 3.6], [6.172, 3.555, 0.682], [0.684, 13.843, 5.408], [2.785, 4.62, 3.168], [13.162, 8.248, 0.887], [2.139, 3.77, 9.694], [0.584, 12.236, 8.931], [12.229, 7.288, 7.017], [4.886, 1.727, 11.614], [3.83, 11.216, 9.469], [11.868, 11.318, 13.445], [12.48, 1.453, 12.302], [5.243, 13.946, 0.542], [1.602, 6.508, 6.538], [6.36, 2.599, 4.178], [13.008, 11.489, 7.504], [2.188, 8.578, 10.403], [9.3, 9.839, 1.887], [2.372, 13.708, 12.013], [3.824, 14.042, 8.512], [10.461, 1.827, 2.617], [8.629, 8.105, 5.435], [3.615, 5.686, 12.706], [9.998, 7.657, 12.685], [6.469, 13.052, 10.986], [2.831, 2.435, 5.983], [1.203, 13.444, 1.502], [11.494, 4.571, 14.362], [2.378, 2.409, 14.344], [0.304, 5.314, 12.604], [11.532, 4.679, 10.05], [8.854, 0.491, 13.421], [9.023, 1.622, 9.489], [12.779, 12.468, 2.946], [14.472, 2.328, 0.684], [13.202, 8.859, 4.905], [1.862, 10.197, 4.157], [8.003, 11.089, 13.638], [5.629, 10.27, 2.571], [8.748, 5.536, 2.146], [10.722, 12.565, 10.028], [2.372, 8.189, 0.709], [13.707, 0.879, 9.881], [8.452, 13.563, 3.378], [11.402, 0.096, 6.225], [4.741, 13.52, 4.507], [12.928, 9.043, 10.828], [8.142, 10.038, 9.37], [4.256, 9.855, 12.886], [11.415, 13.247, 0.671], [7.625, 4.924, 11.842], [4.896, 6.951, 9.329], [0.271, 2.426, 3.377], [7.361, 13.728, 7.448], [0.555, 11.852, 13.076]]}}, "structure_relaxed_by_dft": {"cubic_cell_side_angstrom": 14.78, "positions_angstrom": {"Ge": [[10.894, 9.206, 14.68], [13.641, 9.13, 8.328], [3.854, 3.91, 8.141], [1.884, 7.634, 3.616], [8.232, 5.543, 6.106], [7.953, 9.169, 11.874], [9.946, 13.192, 7.679], [3.104, 10.634, 1.769], [2.838, 14.628, 14.527], [5.624, 9.29, 8.865], [10.614, 4.169, 3.512], [9.076, 1.235, 4.874], [13.047, 4.272, 12.277], [5.525, 4.1, 12.99], [5.861, 4.528, 5.817], [4.256, 2.456, 2.097], [10.054, 3.005, 11.673], [9.761, 7.696, 3.21], [12.143, 2.616, 8.322], [0.324, 10.599, 10.974], [2.141, 0.458, 3.424], [1.38, 8.919, 7.958], [5.708, 8.046, 12.636], [14.065, 5.289, 0.538], [5.273, 0.979, 6.152], [4.05, 6.236, 0.974], [3.04, 10.563, 6.863], [8.931, 14.424, 10.982], [7.09, 12.123, 5.417], [6.717, 5.243, 9.338], [12.188, 7.354, 3.089], [2.946, 13.033, 6.438], [6.378, 0.167, 13.071], [1.002, 1.683, 8.017], [0.133, 5.219, 8.662], [6.21, 9.953, 0.234], [10.781, 12.858, 4.541]], "Se": [[10.154, 11.222, 6.24], [8.736, 6.027, 8.421], [10.176, 4.101, 5.863], [12.831, 5.079, 3.345], [6.215, 3.102, 8.177], [5.269, 9.741, 6.462], [6.584, 7.581, 0.061], [14.244, 3.484, 7.008]], "Te": [[4.629, 6.783, 3.624], [6.249, 3.672, 0.644], [0.799, 14.112, 5.47], [2.82, 4.641, 3.084], [13.196, 8.303, 0.882], [2.021, 3.401, 9.966], [0.601, 12.258, 8.904], [12.4, 7.241, 7.069], [4.847, 1.874, 11.799], [3.797, 11.333, 9.618], [11.953, 11.347, 13.557], [12.775, 1.635, 12.366], [5.306, 14.106, 0.498], [1.742, 6.594, 6.821], [6.477, 2.446, 4.098], [13.069, 11.554, 7.524], [2.216, 8.771, 10.479], [9.364, 9.862, 1.907], [2.333, 13.832, 12.12], [3.89, 14.089, 8.588], [10.519, 1.777, 2.629], [8.755, 8.055, 5.523], [3.918, 6.091, 12.356], [9.965, 7.684, 12.741], [6.495, 13.439, 10.952], [2.926, 2.537, 6.089], [1.292, 13.542, 1.48], [11.571, 4.654, 14.368], [2.345, 2.465, 14.412], [0.402, 5.557, 12.76], [11.711, 4.757, 10.064], [8.935, 0.611, 13.465], [9.269, 1.73, 9.456], [12.855, 12.432, 2.981], [14.566, 2.341, 0.723], [13.351, 8.741, 4.922], [1.898, 10.314, 4.221], [8.046, 11.187, 13.593], [5.644, 10.274, 2.707], [8.814, 5.518, 2.214], [10.759, 12.714, 10.122], [2.064, 8.171, 0.902], [13.598, 0.849, 9.869], [8.55, 13.637, 3.411], [11.516, 14.773, 6.239], [4.772, 13.544, 4.564], [12.988, 9.103, 10.859], [8.089, 10.091, 9.436], [4.25, 10.166, 13.289], [11.618, 13.3, 0.702], [7.702, 4.958, 11.785], [4.524, 6.506, 8.384], [0.186, 2.338, 3.453], [7.476, 13.902, 7.468], [0.408, 12.009, 13.152]]}}, "structure_as_vasp_had_left_it": {"cubic_cell_side_angstrom": 14.794, "positions_angstrom": {"Ge": [[10.896, 9.205, 14.678], [13.692, 9.107, 8.322], [3.654, 4.534, 7.899], [1.899, 7.574, 3.558], [8.238, 5.629, 6.18], [7.936, 9.079, 11.862], [9.999, 13.207, 7.655], [3.033, 10.586, 1.631], [2.854, 14.637, 14.524], [5.754, 9.495, 8.559], [10.542, 4.205, 3.544], [9.075, 1.287, 4.935], [13.038, 4.22, 12.339], [5.527, 3.943, 13.039], [5.819, 4.729, 6.025], [4.349, 2.444, 2.239], [10.085, 2.903, 11.751], [9.724, 7.731, 3.209], [12.145, 2.538, 8.38], [0.346, 10.625, 10.967], [2.182, 0.493, 3.48], [1.412, 8.821, 7.912], [5.685, 7.877, 12.595], [14.036, 5.296, 0.583], [5.199, 1.119, 6.332], [4.125, 6.192, 0.972], [2.982, 10.505, 6.705], [8.956, 14.333, 10.983], [7.152, 12.201, 5.355], [6.894, 5.247, 9.422], [12.152, 7.372, 3.104], [2.984, 13.006, 6.372], [6.352, 0.105, 13.01], [1.02, 1.716, 8.09], [0.06, 5.215, 8.666], [6.189, 9.927, 0.145], [10.827, 12.937, 4.502]], "Se": [[10.221, 11.267, 6.178], [8.836, 6.162, 8.474], [10.102, 4.071, 5.899], [12.766, 5.094, 3.404], [6.211, 3.277, 8.187], [5.191, 9.613, 6.221], [6.59, 7.555, 0.062], [14.209, 3.436, 7.038]], "Te": [[4.637, 6.848, 3.63], [6.336, 3.524, 0.657], [0.806, 14.036, 5.442], [2.893, 4.621, 3.143], [13.194, 8.288, 0.893], [2.019, 3.532, 9.913], [0.603, 12.278, 8.899], [12.352, 7.277, 7.077], [4.816, 1.804, 11.725], [3.845, 11.252, 9.508], [11.98, 11.335, 13.54], [12.749, 1.569, 12.434], [5.307, 14.02, 0.417], [1.671, 6.506, 6.762], [6.398, 2.649, 4.311], [13.108, 11.538, 7.508], [2.193, 8.738, 10.458], [9.357, 9.898, 1.886], [2.326, 13.839, 12.107], [3.924, 14.022, 8.563], [10.466, 1.821, 2.644], [8.781, 8.129, 5.545], [3.835, 5.904, 12.605], [9.996, 7.662, 12.721], [6.505, 13.379, 10.899], [2.843, 2.524, 6.123], [1.376, 13.542, 1.52], [11.547, 4.625, 14.424], [2.362, 2.454, 14.459], [0.336, 5.586, 12.826], [11.716, 4.693, 10.117], [8.917, 0.509, 13.472], [9.278, 1.663, 9.513], [12.904, 12.616, 2.917], [14.598, 2.324, 0.741], [13.305, 8.778, 4.926], [1.845, 10.284, 4.111], [8.054, 11.136, 13.53], [5.576, 10.383, 2.593], [8.727, 5.553, 2.251], [10.789, 12.613, 10.085], [2.088, 8.042, 0.812], [13.608, 0.8, 9.942], [8.575, 13.686, 3.38], [11.541, 0.051, 6.231], [4.853, 13.714, 4.599], [13.033, 9.12, 10.863], [8.157, 10.096, 9.402], [4.26, 10.061, 13.171], [11.59, 13.328, 0.623], [7.721, 4.876, 11.899], [4.958, 7.091, 9.378], [0.241, 2.4, 3.471], [7.542, 13.934, 7.432], [0.441, 11.996, 13.177]]}}, "electronic_dielectric_constant": null, "notes_on_the_results": {"why_null": "Values of youngs_modulus_gpa, bulk_modulus_gpa and shear_modulus_gpa that aren't known to be sound are left out."}, "run_times": ["melt and quench on a learned NEP in LAMMPS, and an anneal on PET-MAD-S 1.6, 6 runs (100 atoms): 1,004 to 1,510 s each on 4 vCPUs (AMD EPYC).", "r²SCAN+rVV10 relaxation in our DFT code, 6 runs (100 atoms): 91 to 365 s each on 8 vCPUs (AMD EPYC, Intel Xeon).", "r²SCAN optical spectrum and HSE06 levels in our DFT code, 6 runs (100 atoms): 118 to 296 s each on 16 vCPUs (AMD EPYC, Intel Xeon)."]}